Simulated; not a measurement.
{"formula": "LaZrNi2As2", "space_group": "P-3m1", "property": "relaxed structure and formation energy", "method": {"name": "r²SCAN", "program": "dft", "known_error": "On compounds other than oxides and halides in our tests, it missed measured formation enthalpies by 0.06 eV per atom and volumes by 1.6% on average. Its competing phases and elements may have used any of our builds. Put on one zero, their energies agreed within 0.13 meV per atom in nine of ten, but about one magnetic run in fifty ended in another state."}, "notes": ["A learned potential took the relaxation's first steps, and DFT finished it. No distortion of lower symmetry was looked for, except any that an order of spins or orbitals brings, so the crystal may be unstable against one.", "The hull is built from a list of measured and predicted phases of these elements, in the same method. Most of those were relaxed by a learned potential and then loosely by DFT, which in a few left the potential's cell as it was.", "In our tests the cohesive energies of 22 transition metals missed by 0.4 eV per atom on average, and a compound carries its elements' errors in proportion.", "The states at the Fermi level are averaged over about 0.1 eV.", "Our list of phases has no other structure of this formula, so none was compared."], "structure": {"cell": {"a": 3.993, "c": 7.918}, "sites": [["La", "1a", 0, 0, 0], ["Zr", "1b", 0, 0, 0.5], ["Ni", "2d", "1/3", "2/3", 0.2939], ["As", "2d", "1/3", "2/3", 0.7324]], "relaxed_in": "r²SCAN", "before_relaxation": {"source": "a calculated one from the Alexandria database", "space_group": "P-3m1", "cell": {"a": 4.048, "c": 7.798}, "sites": [["La", "1a", 0, 0, 0], ["Zr", "1b", 0, 0, 0.5], ["Ni", "2d", "1/3", "2/3", 0.2936], ["As", "2d", "1/3", "2/3", 0.7327]]}}, "values": {"formation_energy_eV_per_atom": -1.054, "energy_above_hull_meV_per_atom": 50, "cohesive_energy_eV_per_atom": 5.17, "band_gap_eV": 0.0, "states_at_fermi_level_per_eV_per_atom": 0.66, "unenhanced_sommerfeld_coefficient_mJ_per_K2_per_mol_of_atoms": 1.55, "density_g_per_cm3": 7.55, "volume_Å3_per_atom": 18.23, "magnetic_order": "none", "dimensions_of_bonding": 3, "is_polar": false, "nearest_neighbours_Å": {"Ni–As": 2.31, "Zr–Ni": 2.82, "La–As": 3.13}, "neighbours": {"La": "6 As at 3.13 Å, 6 Ni at 3.28 Å, 2 Zr at 3.96 Å and 6 La at 3.99 Å [LaAs₆ octahedron, angles 79 to 101°]", "Zr": "6 Ni at 2.82 Å and 6 As at 2.95 Å [ZrAs₆ octahedron, angles 85 to 95°]", "Ni": "3 As at 2.31 Å, 3 Zr at 2.82 Å and 3 La at 3.28 Å [NiAs₃ trigonal plane]", "As": "3 Ni at 2.31 Å, 3 Zr at 2.95 Å and 3 La at 3.13 Å"}, "shortest_distances_of_other_pairs_Å": {"Zr–Zr": 3.99, "Ni–Ni": 3.99}, "lowest_mixture_of_other_formulas": [{"formula": "Zr3Ni7As4", "space_group": "C2/m", "share_of_atoms": 0.412, "formation_energy_eV_per_atom": -0.725, "structure_is_by_analogy": true}, {"formula": "LaAs", "space_group": "Fm-3m", "share_of_atoms": 0.333, "formation_energy_eV_per_atom": -1.838, "structure_is_from": "the Materials Project"}, {"formula": "Zr2Ni7", "space_group": "C2/m", "share_of_atoms": 0.132, "formation_energy_eV_per_atom": -0.402, "structure_is_from": "the Materials Project"}, {"formula": "Zr2NiAs2", "space_group": "P6_3/mmc", "share_of_atoms": 0.122, "formation_energy_eV_per_atom": -1.142, "structure_is_from": "the Materials Project"}], "energy_above_that_mixture_meV_per_atom": 50}, "notes_on_the_results": {"notes": ["Through its 6 As, La shares faces with 2 Zr, edges with 6 La and 6 Ni, and corners with 12 Zr and 6 Ni. Through its 6 As, Zr shares faces with 2 La, edges with 6 Zr and 6 Ni, and corners with 12 La and 6 Ni. Through its 3 As, Ni shares edges with 3 La and 3 Zr, and corners with 3 La, 3 Zr and 6 Ni (Ni–As–Ni 119°).", "The formation energy is relative to double hcp La, ω-Zr (lower in r²SCAN than its usual form), ferromagnetic fcc Ni and black As (not its usual form).", "No lower state came from starting with parallel or opposed spins."]}, "run_times": {"relaxation_and_ground_state": ["The learned potential PET-OMat, first guess at the structure, which DFT may not use (6 atoms): 11 s on 4 vCPUs (Intel Xeon).", "r²SCAN single point, 10 runs: from 7 s (6 atoms, 500 k-points, light settings) to 27 s (6 atoms, 1,029 k-points) on 4 vCPUs (Intel Xeon), summing to 2.3 min.", "r²SCAN single point, 2 runs (12 atoms, spin-polarised, light settings): 17 s (288 k-points) and 25 s (250 k-points) on 16 vCPUs (Intel Xeon).", "r²SCAN relaxation (6 atoms, 405 k-points, 6 steps): 33 s on 4 vCPUs (Intel Xeon).", "r²SCAN single point with band energies (6 atoms, 450 k-points, bands at 292 k-points): 43 s on 4 vCPUs (Intel Xeon).", "Together these used 26 vCPU-minutes."]}}